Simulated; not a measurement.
{"material": "amorphous La₅₀Ta₁₉Hf₁₇Bi₁₄ oxide", "nominal_atomic_percent": {"Bi": 5.05, "Hf": 6.13, "La": 18.02, "O": 63.96, "Ta": 6.85}, "how_its_cells_were_made": "The learned potential PET-MAD-S 1.6 cooled 6 melts of about 100 atoms (starting temperature 3600 to 4300 K) at 79 to 95 K/ps, with its pressure corrected to DFT's, to 45% of their starting temperature, and then to 300 K in a few ps. VASP, in r²SCAN+rVV10 without spin, then relaxed each glass's atoms and volume at 0 K. Springs kept the hot anions from pairing. So fast a quench leaves more disorder than a real glass has, and the composition may really crystallise or unmix.", "cell": "Number 2 of 6. One cell's values scatter about the glass's.", "atoms_in_the_cell": {"Bi": 5, "Hf": 6, "La": 18, "O": 64, "Ta": 7}, "structure": {"method": "A learned potential's quench, last relaxed in r²SCAN+rVV10 by our DFT code.", "cubic_cell_side_angstrom": 11.534, "positions_angstrom": {"Bi": [[4.9, 9.19, 4.78], [6.76, 10.92, 7.34], [9.69, 10.31, 5.21], [9.34, 2.39, 9.69], [8.13, 4.21, 7.09]], "Hf": [[11.52, 11.21, 8.15], [2.29, 2.45, 3.59], [8.58, 4.1, 3.43], [6.05, 8.61, 10.23], [7.49, 7.32, 5.29], [3.81, 5.8, 9.63]], "La": [[10.79, 7.87, 1.5], [1.74, 8.85, 10.21], [5.96, 6.55, 2.36], [5.45, 0.97, 3.57], [11.18, 2.27, 5.78], [9.79, 7.6, 7.78], [11.36, 3.64, 1.39], [1.74, 2.81, 9.36], [7.75, 5.8, 10.37], [4.85, 0.03, 10.71], [1.29, 8.96, 4.81], [2.4, 6.07, 2.04], [10.21, 0.16, 2.23], [4.55, 4.83, 5.36], [2.96, 0.32, 6.66], [11.26, 5.75, 4.81], [4.49, 3.52, 0.81], [9.21, 10.19, 10.48]], "O": [[0.64, 4.58, 6.93], [0.8, 1.31, 2.38], [6.3, 1.31, 9.07], [0.65, 1.62, 11.28], [1.75, 10.64, 8.72], [3.22, 9.51, 6.0], [0.71, 7.19, 3.32], [5.89, 1.53, 0.76], [11.02, 3.69, 10.38], [9.49, 2.46, 7.56], [5.98, 3.31, 6.72], [9.63, 5.43, 8.91], [10.03, 9.82, 8.22], [11.21, 9.42, 11.31], [2.52, 6.07, 5.5], [7.35, 5.57, 4.12], [10.33, 0.58, 9.49], [9.82, 0.74, 4.48], [0.83, 1.47, 7.66], [2.76, 7.25, 8.63], [7.66, 6.46, 7.03], [5.18, 10.35, 1.92], [7.96, 8.23, 9.6], [6.85, 10.33, 11.28], [3.78, 1.89, 8.21], [8.8, 1.02, 0.22], [3.98, 2.64, 4.65], [9.75, 6.38, 11.35], [4.07, 7.83, 2.52], [9.93, 5.29, 2.65], [2.64, 10.09, 3.15], [3.58, 4.93, 7.67], [6.67, 7.94, 0.62], [5.57, 6.74, 9.68], [4.21, 9.17, 11.12], [0.55, 5.77, 0.46], [9.4, 2.55, 2.26], [2.55, 10.92, 0.45], [8.99, 9.61, 1.34], [7.42, 3.87, 0.61], [7.13, 8.57, 3.23], [0.04, 7.3, 9.35], [1.94, 8.27, 1.01], [6.79, 9.13, 6.08], [7.53, 0.02, 2.44], [10.81, 9.75, 3.52], [5.38, 7.11, 4.91], [4.37, 4.91, 2.85], [0.53, 7.33, 6.61], [0.86, 3.87, 3.84], [5.52, 10.05, 8.79], [2.17, 3.39, 1.48], [1.59, 5.13, 9.49], [9.58, 3.94, 5.07], [3.76, 5.73, 0.11], [3.3, 1.84, 11.06], [5.34, 0.04, 5.92], [9.48, 7.64, 5.3], [7.12, 3.94, 9.0], [6.94, 2.72, 3.07], [0.05, 10.7, 6.16], [4.61, 3.89, 9.9], [1.66, 1.25, 5.01], [3.54, 1.4, 2.28]], "Ta": [[7.11, 9.76, 1.69], [7.62, 2.09, 1.26], [3.38, 9.39, 1.61], [1.86, 6.0, 7.28], [11.2, 5.68, 10.23], [2.05, 1.16, 0.86], [5.44, 2.86, 8.49]]}}, "density": {"method": "The volume that VASP's r²SCAN+rVV10 gave after the learned potential's quench.", "known_error": "It was 4% from the measured density (root mean square) in 45 oxide glasses and dense films.", "g_per_cm3": 7.47}, "thermal_conductivity": {"method": "Calculated by the harmonic theory of Allen and Feldman, in r²SCAN+rVV10 without spin, by our plane-wave PAW DFT code. That relaxed the cell's atoms again at its volume, to 0.003 eV/Å, and found its force constants by perturbation theory, at 500 eV and Γ. They were interpolated to 4×4×4 wavevectors, with the long-ranged forces of the Born charges. A mode's diffusivity sums its couplings to the others by the heat flux, and we gave that sum's delta function a Gaussian's standard deviation of 0.89 meV, which is four spacings of the lower half of the modes. The modes have Bose–Einstein statistics, and the structure is frozen at every temperature. Anharmonicity, the long free paths of sound waves, any electrons' heat and a film's interfaces are left out.", "known_error": "It usually reads low, and it failed its check on films. For about 55 bulk oxide glasses at room temperature, it gave a median 0.8 of the measured value, and 0.65 to 1.1 for eight in ten. About a quarter of those were measured as diffusivities, which we multiplied by our own heat capacities. For 19 oxide and nitride films the median was 0.8 too, but that range was 0.5 to 1.6, and it predicted the changes between one laboratory's films no better than assuming none. In–Zn and In–Ga–Zn oxides read 0.45 to 0.75, and no oxide of Hf or Zr could be checked. Other temperatures are nearly unchecked, and the cold values can be much lower still, as Si₃N₄'s was at 100 K.", "at_300_k_w_per_m_k": 0.674, "along_x_y_and_z_at_300_k_w_per_m_k": [0.705, 0.673, 0.645], "by_temperature_w_per_m_k": {"100 K": 0.364, "150 K": 0.485, "200 K": 0.572, "250 K": 0.632, "300 K": 0.674, "400 K": 0.725, "500 K": 0.753, "600 K": 0.769}}, "dielectric_response": {"method": "Perturbation theory in r²SCAN+rVV10 by our DFT code, on a shifted 2×2×2 mesh, with the ions' part from the harmonic modes at Γ. One soft mode can dominate that part in a cell.", "known_error": "These weren't themselves checked against measurements. In 356 oxide cells both constants were a median 2% above those of a method in VASP, whose static constant erred by about 25% against measured oxides. That one was 1.6 to 1.8 times too high for five of nine films with much La or Zr, and only 0.4 to 0.6 of the four highest measured constants, those of Nb₂O₅, SrTa₂O₆, LaLuO₃ and a bismuth borate.", "electronic_dielectric_constant": 4.4, "static_dielectric_constant": 24.3, "mean_born_charges_e": {"Bi": 3.76, "Hf": 4.79, "La": 4.25, "O": -2.56, "Ta": 5.7}}, "run_times": ["r²SCAN+rVV10 relaxation, perturbation theory with a field and Allen–Feldman sums in our DFT code (100 atoms): 858 s on 16 vCPUs (AMD EPYC)."]}